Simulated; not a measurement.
{"formula": "Ca2InGaF8", "space_group": "P2/m", "property": "refractive index and optical absorption", "method": {"name": "r²SCAN by independent particles, moved to HSE06's gap, without excitons, local fields, phonons or spin–orbit coupling", "program": "dft", "known_error": "In our tests on 54 crystals with direct gaps over 1.2 eV, it missed the refractive index measured below the gap by 3% on average, while Abbe numbers were about a quarter too high, and absorption near the edge was often only half the measured."}, "notes": ["The onsets share the error of HSE06's gap. In our tests on 31 oxides and halides of Zn, Cd, Ga, In, Ge, Sn or Sb, HSE06's gap was nearly always narrower than the measured one, by 0.55 eV on average.", "Coordinates of k are in the reciprocal axes of the conventional cell.", "The remaining notes are on the crystal's structure and ground state.", "The gap of a halide in r²SCAN is typically 25 to 35% too narrow, by our tests."], "structure": {"cell": {"a": 4.979, "b": 7.312, "c": 5.076, "beta": 90.31}, "sites": [["Ca", "2i", 0, 0.2562, 0], ["In", "1g", 0.5, 0, 0.5], ["Ga", "1h", 0.5, 0.5, 0.5], ["F", "2m", 0.2212, 0, 0.889], ["F", "2n", 0.237, 0.5, 0.7874], ["F", "4o", 0.2972, 0.3188, 0.3261]], "relaxed_in": "r²SCAN", "starting_structure": "a calculated one from the Alexandria database"}, "values": {"refractive_index_at_long_wavelengths": 1.62, "electronic_permittivity": 2.61, "refractive_index_at_589_nm": 1.66, "refractive_index_at_589_nm_by_polarisation": {"at 16° from c": 1.61, "along b": 1.65, "at 16° from a": 1.71}, "birefringence_at_long_wavelengths": 0.064, "birefringence_at_589_nm": 0.101, "abbe_number": 18, "onset_of_direct_absorption_at_1_per_μm_eV": 3.77, "onset_above_band_gap_eV": 0.38, "onset_of_direct_absorption_at_10_per_μm_eV": 3.81, "direct_absorption_at_589_nm_per_μm": 0, "efficiency_of_an_ideal_solar_cell_0.5_μm_thick_by_direct_absorption_percent": 0.3}, "ground_state": {"method": "r²SCAN", "program": "dft", "energy_above_hull_meV_per_atom": 103, "magnetic_order": "none"}, "notes_on_the_results": {"notes": ["Every transition is moved up by 0.73 eV, which makes the least direct gap 3.77 eV, as in HSE06. The band gap in HSE06 is 3.39 eV, and without phonons nothing is absorbed between the two.", "The transition across r²SCAN's least direct gap, at the zone-boundary point k = (0.5, 0, 0), is allowed: its Kane energy 2|p|²/m is 1.51 eV, as a mean over polarisations.", "Some polarisation reaches 1 per μm at 3.77 eV, and at 4.69 eV all of them do, a spread of 0.92 eV. The first polarisation lies nearly perpendicular to the bc plane and the last along b, 90° apart.", "Up to 11 eV, the mean ε₂, smoothed by 0.1 eV, has peaks of 1.4 at 4.3 eV, 2.7 at 5.0 eV, 1.3 at 5.9 eV and 1.2 at 9.2 eV."]}, "run_times": {"this_property": ["HSE06 single point with band energies (12 atoms, 60 k-points, bands at 7 k-points): 11 s on 16 vCPUs (AMD EPYC).", "r²SCAN single point with independent-particle optics (12 atoms, 96 k-points, 48-point k-mesh for the optics, 100 bands, k·p interpolation between the k-points): 47 s on 4 vCPUs (AMD EPYC).", "r²SCAN single point with independent-particle optics (12 atoms, 96 k-points, 1 k-point for the optics, 31 empty bands): 16 s on 4 vCPUs (AMD EPYC).", "Together these used 7.1 vCPU-minutes."]}}